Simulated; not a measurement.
{"material": "amorphous Ti₅₉Al₂₉Ta₁₂ oxide", "nominal_atomic_percent": {"Al": 9.95, "O": 65.69, "Ta": 4.12, "Ti": 20.24}, "how_its_cells_were_made": "The learned potential PET-MAD-S 1.6 cooled 6 melts of about 100 atoms (starting temperature 3000 to 3300 K) at 65 to 72 K/ps, with its pressure corrected to DFT's, to 45% of their starting temperature, and then to 300 K in a few ps. VASP, in r²SCAN+rVV10 without spin, then relaxed each glass's atoms and volume at 0 K. Springs kept the hot anions from pairing. So fast a quench leaves more disorder than a real glass has, and the composition may really crystallise or unmix.", "cell": "Number 1 of 6. One cell's values scatter about the glass's.", "atoms_in_the_cell": {"Al": 10, "O": 65, "Ta": 4, "Ti": 20}, "structure": {"method": "A learned potential's quench, last relaxed in r²SCAN+rVV10 by our DFT code.", "cubic_cell_side_angstrom": 10.535, "positions_angstrom": {"Al": [[0.05, 7.58, 7.01], [6.3, 9.77, 3.64], [8.25, 6.32, 8.27], [10.26, 1.6, 6.84], [4.33, 2.24, 9.3], [1.85, 1.25, 4.57], [4.05, 8.5, 4.63], [8.05, 1.06, 9.59], [1.76, 9.77, 6.36], [6.07, 6.96, 2.54]], "O": [[7.68, 6.45, 3.08], [4.68, 0.51, 9.38], [2.87, 10.1, 0.86], [9.05, 9.79, 2.26], [8.05, 9.33, 4.51], [1.24, 3.16, 1.45], [1.87, 0.48, 9.37], [0.32, 0.27, 4.06], [9.69, 7.3, 4.41], [0.18, 7.62, 2.28], [2.56, 8.11, 3.38], [6.95, 0.82, 3.24], [8.43, 4.56, 7.89], [2.84, 10.09, 4.89], [9.26, 4.65, 1.87], [9.75, 6.29, 9.24], [5.82, 4.18, 6.88], [8.67, 7.58, 0.88], [5.54, 3.46, 9.79], [0.14, 1.04, 0.51], [8.22, 2.39, 0.22], [1.18, 5.83, 0.62], [1.08, 3.0, 4.45], [6.77, 5.84, 9.14], [8.96, 4.18, 4.62], [2.99, 2.6, 10.39], [3.38, 2.3, 4.74], [10.35, 3.71, 9.87], [0.3, 9.41, 7.64], [8.76, 7.67, 7.2], [4.61, 9.69, 3.04], [9.11, 2.08, 2.67], [3.02, 9.37, 7.64], [1.37, 5.46, 4.24], [1.45, 7.09, 8.08], [8.87, 1.23, 5.71], [0.02, 3.32, 6.89], [3.74, 5.12, 0.08], [7.16, 9.9, 7.27], [3.75, 4.63, 5.46], [1.25, 0.94, 6.31], [3.83, 2.43, 7.63], [6.29, 4.77, 4.36], [0.6, 8.64, 10.28], [6.87, 0.36, 0.4], [3.73, 7.34, 5.97], [6.3, 8.15, 10.1], [9.61, 1.17, 8.43], [4.98, 6.99, 3.89], [8.74, 9.89, 9.81], [7.13, 1.98, 8.29], [5.68, 9.14, 5.19], [1.82, 4.58, 8.66], [5.87, 1.61, 5.75], [6.74, 3.71, 2.02], [3.82, 8.02, 9.63], [5.63, 5.98, 1.18], [3.71, 4.19, 2.57], [5.05, 2.11, 1.41], [2.25, 1.07, 2.72], [1.1, 8.21, 5.66], [4.38, 6.01, 8.3], [10.51, 5.76, 6.6], [6.74, 8.6, 2.3], [6.49, 6.88, 6.37]], "Ta": [[0.1, 10.2, 9.36], [3.2, 7.38, 7.79], [9.1, 0.49, 3.69], [9.85, 3.09, 1.08]], "Ti": [[6.77, 1.78, 1.64], [7.24, 1.07, 6.7], [7.47, 9.05, 0.49], [7.3, 8.51, 6.11], [6.75, 4.0, 8.39], [7.84, 4.63, 3.25], [1.91, 1.38, 0.84], [2.06, 4.39, 10.45], [0.97, 7.25, 3.99], [2.73, 3.98, 4.06], [0.04, 4.67, 8.28], [4.94, 4.02, 1.21], [0.04, 4.39, 5.3], [3.41, 9.89, 9.51], [4.54, 2.87, 6.12], [5.32, 5.82, 5.41], [2.9, 9.84, 2.7], [10.44, 7.07, 0.36], [5.15, 6.56, 9.92], [8.93, 7.96, 2.87]]}}, "density": {"method": "The volume that VASP's r²SCAN+rVV10 gave after the learned potential's quench.", "known_error": "It was 4% from the measured density (root mean square) in 45 oxide glasses and dense films.", "g_per_cm3": 4.25}, "thermal_conductivity": {"method": "Calculated by the harmonic theory of Allen and Feldman, in r²SCAN+rVV10 without spin, by our plane-wave PAW DFT code. That relaxed the cell's atoms again at its volume, to 0.003 eV/Å, and found its force constants by perturbation theory, at 500 eV and Γ. They were interpolated to 4×4×4 wavevectors, with the long-ranged forces of the Born charges. A mode's diffusivity sums its couplings to the others by the heat flux, and we gave that sum's delta function a Gaussian's standard deviation of 1.3 meV, which is four spacings of the lower half of the modes. The modes have Bose–Einstein statistics, and the structure is frozen at every temperature. Anharmonicity, the long free paths of sound waves, any electrons' heat and a film's interfaces are left out.", "known_error": "It usually reads low, and it failed its check on films. For about 55 bulk oxide glasses at room temperature, it gave a median 0.8 of the measured value, and 0.65 to 1.1 for eight in ten. About a quarter of those were measured as diffusivities, which we multiplied by our own heat capacities. For 19 oxide and nitride films the median was 0.8 too, but that range was 0.5 to 1.6, and it predicted the changes between one laboratory's films no better than assuming none. In–Zn and In–Ga–Zn oxides read 0.45 to 0.75, and no oxide of Hf or Zr could be checked. Other temperatures are nearly unchecked, and the cold values can be much lower still, as Si₃N₄'s was at 100 K.", "at_300_k_w_per_m_k": 1.06, "along_x_y_and_z_at_300_k_w_per_m_k": [1.05, 1.13, 1.0], "by_temperature_w_per_m_k": {"100 K": 0.444, "150 K": 0.671, "200 K": 0.842, "250 K": 0.967, "300 K": 1.06, "400 K": 1.18, "500 K": 1.24, "600 K": 1.29}}, "dielectric_response": {"method": "Perturbation theory in r²SCAN+rVV10 by our DFT code, on a shifted 2×2×2 mesh, with the ions' part from the harmonic modes at Γ. One soft mode can dominate that part in a cell.", "known_error": "These weren't themselves checked against measurements. In 356 oxide cells both constants were a median 2% above those of a method in VASP, whose static constant erred by about 25% against measured oxides. That one was 1.6 to 1.8 times too high for five of nine films with much La or Zr, and only 0.4 to 0.6 of the four highest measured constants, those of Nb₂O₅, SrTa₂O₆, LaLuO₃ and a bismuth borate.", "electronic_dielectric_constant": 4.45, "static_dielectric_constant": 19.9, "mean_born_charges_e": {"Al": 3.22, "O": -2.38, "Ta": 5.77, "Ti": 4.96}}, "run_times": ["r²SCAN+rVV10 relaxation, perturbation theory with a field and Allen–Feldman sums in our DFT code (99 atoms): 461 s on 16 vCPUs (AMD EPYC)."]}